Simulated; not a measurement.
{"fragment": "Rh(acac)(cod)", "formula": "RhC13H19O2", "covered_by": "Si*, 8 in the cell, or 4.5 a nm²", "abbreviations": {"acac": "acetylacetonate, C5H7O2", "cod": "1,5-cyclooctadiene, C8H12"}, "face": "Rh(211)", "about": "Part of a network of reactions for the thermal atomic layer deposition of Rh on itself. The slab was cut from the crystal at rev-vdW-DF2's lattice (a = 3.811 Å), and is 8.4 Å thick, with its lowest 50% of atoms held. It has (111) terraces three atoms wide, between (100) steps. In rev-vdW-DF2's tests of this slab with Cl, CO and an adatom, a finer k-mesh than the energies' moved an energy of adsorption by up to 0.02 eV (1.3%), a wider cell (where the site was the same) by 0.006 eV (0.4%), and more held layers by 0.03 eV (1.7%), where the percentages are of those energies' mean size. The clean slab has no moment in rev-vdW-DF2, but r²SCAN+rVV10 has a magnetic state that is 2 meV an atom lower, which isn't used.", "method": "Plane-wave PAW DFT in our DFT code. rev-vdW-DF2 made the structures and vibrations, from starts that learned potentials proposed, and r²SCAN+rVV10, optB88-vdW and RPBE are single points on those structures. optB88-vdW is close kin to rev-vdW-DF2, so their agreement shows little. RPBE has no dispersion, so it binds large fragments too weakly, to the slab and to each other. A star marks what is adsorbed. Energies are electronic, with no zero-point energy unless they say so. PET-MAD ran with D3 dispersion. The slab is Rh120, with its lowest 60 atoms held, in a cell of 1.78 nm² by 27.5 Å, with a dipole correction. Its k-mesh is 2×2 shifted for structures and 2×2 shifted for energies, which are extrapolated from a Gaussian smearing of 0.2 eV. Each energy had a search for lower electronic states. rev-vdW-DF2's also tested for a magnet, and the other methods have spin only where it found one. In a bond or a structure the slab's atoms are marked (s) and the layer's (l), and z is from the slab's highest atom under the layer alone. Atoms count as bonded within 1.22 times the sum of their covalent radii plus 0.1 Å, and hollows of different stacking aren't told apart. Wavenumbers are with the slab held still, so by the reduced mass the stretch of a bond to one of its atoms is too low, by up to about half where that atom is much the lighter. The layer is held still too, so the stretch of a heavy atom's bond to one of its light atoms can be several times too low. The layer serves as the surface. Its atoms stay near their places in the lowest arrangement found in which all touch the slab, and none of the slab's moves by over about 1.8 Å. Each energy is taken against that layer alone. Whatever the equation names is added to the whole layer. Whether such a layer would form, or last at a process's temperature, isn't tested here.", "the_layer_alone_in_rev-vdW-DF2": {"copies_by_their_bonds": {"Si to 5 Rh": 8}, "contacts_of_bonding_length_between_copies": {"Si–Si": 6}}, "known_errors": ["Against 9 binding energies of H, O and small molecules on Ru, Rh and Ir, derived from measurements, the mean absolute error was 0.33 eV (29% of the mean size) in rev-vdW-DF2, 0.49 (43%) in r²SCAN+rVV10, 0.33 (29%) in optB88-vdW and 0.29 (25%) in RPBE. In rev-vdW-DF2, all of them were too strong. RPBE's error is mostly that of NH₃ and two alkanes, which it binds too weakly or not at all. In rev-vdW-DF2, 7 differences between them of over 0.2 eV (0.61 on average) were 25% off, and 100% had the right sign. So rev-vdW-DF2 missed our pass mark (0.2 eV and 25%, with differences under 50% off and 85% right in sign). Trends between faces are barely tested. No measured case had a halogen, a precursor or a large ligand, or was on Mo or a compound.", "In all 26 whole reactions that were checked against tabulated enthalpies (of metal halides, carbonyls and RuO₄), all four methods put the way from the gaseous precursor to the film too far uphill, by a mean 1.6 to 1.9 eV a molecule (47% to 57% of the mean size). Their spread doesn't show this error, and how it's shared among the steps is unknown.", "That check is of clean faces. Among spectators only two values were checked, water's binding among O on Ru and CO's barrier to burning among O on Rh (with 0.44 of a layer, against the measured 0.5), and the mean absolute error was 0.18 eV (20% of the mean size) in rev-vdW-DF2, 0.33 (37%) in r²SCAN+rVV10, 0.18 (21%) in optB88-vdW and 0.27 (30%) in RPBE. These are too few for a pass.", "A lower arrangement may exist. A fragment that is no step's reactant has seldom had such a start.", "Of 161 random states and tops on covered faces, a search twice as long from another seed found one lower by over 0.1 eV for 29 (18%), by 1.12 eV at most, and only a higher one for 25. It found one for 1 of the 2 that had none.", "In 14 random cases with no spin in the narrower cells, VASP's r²SCAN+rVV10 gave the saddles' heights over their two ends within 0.008 eV of this program's on average (1.0% of their mean size), and 0.04 eV at worst."], "search": "The learned potential PET-MAD relaxed 112 starts, and then 96 changes to the lowest. The starts brought the free molecule down onto the layer, and as that could bond its centre to the surface, 72 more were docked. Another learned potential relaxed the lowest again, with more starts. DFT relaxed 4 of the proposed structures.", "reaction": "Rh(acac)(cod)(g) → Rh(acac)(cod)*", "its_energy_eV": {"covered": {"rev-vdW-DF2": -3.19, "r²SCAN+rVV10": -4.02, "optB88-vdW": -3.19, "RPBE": -0.2, "range": "3.82 eV, 144% of their mean size (0.83 eV without RPBE)", "signs": "agree"}, "clean": {"rev-vdW-DF2": -3.51, "r²SCAN+rVV10": -4.26, "optB88-vdW": -3.45, "RPBE": -0.16}}, "rise_from_the_clean_face_eV": {"rev-vdW-DF2": 0.32, "r²SCAN+rVV10": 0.24, "optB88-vdW": 0.26, "RPBE": -0.04, "range": "0.36 eV, 167% of their mean size (0.08 eV without RPBE)", "signs": "differ, but only by RPBE's"}, "in_rev-vdW-DF2": {"bonded": "Rh to 2 Si; C to 1 Rh (×3); O to 1 Si (×2)", "bonded_on_the_clean_face": "Rh to 5 Rh; C to 1 Rh (×4); O to 1 Rh (×2); H to 1 Rh", "bonds_to_the_slab_Å": {"Rh1–Si(l)": [3.02, 3.04], "C6–Rh(s)": [2.11], "O7–Si(l)": [1.72], "C8–Rh(s)": [2.38], "C10–Rh(s)": [2.11], "O15–Si(l)": [1.72]}, "own_bonds_Å": {"C2–C6": 1.51, "Rh1–O7": 2.15, "C6–O7": 1.45, "C6–C8": 1.45, "C8–C10": 1.47, "C10–C11": 1.52, "Rh1–O15": 2.14, "C10–O15": 1.46, "Rh1–C16": 2.12, "Rh1–C18": 2.12, "C16–C18": 1.41, "C18–C20": 1.52, "C20–C23": 1.54, "Rh1–C26": 2.1, "C23–C26": 1.51, "Rh1–C28": 2.13, "C26–C28": 1.41, "C28–C30": 1.52, "C16–C33": 1.51, "C30–C33": 1.54}, "bader_charge_e": -1.2, "bader_charges_e": {"Rh1": 0.58, "C2": 0.03, "C6": 0.35, "O7": -1.28, "C8": -0.13, "C10": 0.33, "C11": 0.02, "O15": -1.28, "C16": -0.07, "C18": -0.08, "C20": 0.06, "C23": 0.06, "C26": -0.07, "C28": -0.08, "C30": 0.05, "C33": 0.04}, "work_function_eV": {"the_layer_alone": 5.2, "with_it": 4.03}, "structure_Å": "Rh1 0.00 0.00 2.96; C2 3.59 -1.83 2.39; H3 3.33 -1.71 3.46; H4 3.40 -2.87 2.10; H5 4.67 -1.62 2.27; C6 2.76 -0.88 1.56; O7 1.36 -1.20 1.81; C8 3.13 0.52 1.50; H9 4.15 0.70 1.92; C10 2.31 1.73 1.51; C11 2.78 2.84 2.44; H12 2.62 2.53 3.49; H13 2.23 3.76 2.25; H14 3.86 3.04 2.30; O15 0.89 1.54 1.78; C16 -1.20 -1.67 3.46; H17 -0.91 -2.48 2.78; C18 -0.33 -1.38 4.53; H19 0.59 -1.97 4.59; C20 -0.78 -0.72 5.83; H21 -0.24 -1.17 6.67; H22 -1.85 -0.94 6.00; C23 -0.53 0.80 5.79; H24 -1.19 1.32 6.50; H25 0.50 1.00 6.12; C26 -0.69 1.37 4.40; H27 -0.14 2.30 4.22; C28 -1.75 1.08 3.51; H29 -1.92 1.82 2.71; C30 -2.93 0.17 3.81; H31 -3.80 0.54 3.25; H32 -3.18 0.24 4.88; C33 -2.66 -1.29 3.39; H34 -3.27 -1.99 3.98; H35 -2.98 -1.42 2.34; Si(l) 0.54 -1.40 0.31; Si(l) 0.00 1.44 0.31; Rh(s) 3.10 -0.75 -0.52; Rh(s) 2.56 1.98 -0.57"}, "notes": ["Rh(acac)(cod)* is bound differently on the clean face (Rh to 5 Rh; C to 1 Rh (×4); O to 1 Rh (×2); H to 1 Rh), so the two faces' values are of unlike states."], "run_times": ["a search for a fragment's layers with the learned potential PET-MAD (162 atoms): 6,352 s on 16 vCPUs (Intel Xeon).", "anneals by molecular dynamics, and relaxations with a learned potential, and not DFT (128 atoms): 90 s on one shared H100.", "relaxations with a learned potential, and not DFT, 2 runs (128 to 163 atoms): 1 to 48 s each on one shared H100.", "rev-vdW-DF2 relaxation of a slab in our DFT code, 8 runs (128 to 163 atoms): 144 to 2,218 s each on 16 vCPUs (AMD EPYC, Intel Xeon).", "rev-vdW-DF2 single point on a slab in our DFT code, with a search for lower electronic states, 5 runs (128 to 163 atoms): 108 to 1,119 s each on 16 vCPUs (AMD EPYC, Intel Xeon).", "a search for a fragment's poses with the learned potential PET-MAD (163 atoms): 2,866 s on 16 vCPUs (AMD EPYC).", "r²SCAN+rVV10 single point on a slab in our DFT code, with a search for lower electronic states, 2 runs (128 to 163 atoms): 305 to 776 s each on 16 vCPUs (AMD EPYC, Intel Xeon).", "optB88-vdW single point on a slab in our DFT code, with a search for lower electronic states, 2 runs (128 to 163 atoms): 135 to 177 s each on 16 vCPUs (AMD EPYC, Intel Xeon).", "RPBE single point on a slab in our DFT code, with a search for lower electronic states, 2 runs (128 to 163 atoms): 74 to 199 s each on 16 vCPUs (AMD EPYC, Intel Xeon).", "rev-vdW-DF2 force constants of an adsorbate by finite differences in our DFT code, 6 runs (163 atoms): 1,851 to 2,938 s each on 16 vCPUs (AMD EPYC)."]}